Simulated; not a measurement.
{"formula": "SiS2", "space_group": "I-42d", "property": "infrared spectrum", "method": {"name": "r²SCAN, from the harmonic vibrations at Γ and the Born charges", "program": "dft", "known_error": "In our tests of r²SCAN on 200 measured infrared and Raman lines of 41 crystals, half of the frequencies were within 1.6% and nine in ten within 7%, soft ones worst, but no intensity was compared with a measurement."}, "notes": ["By symmetry, the optical modes are A1 + 2B1, seen in Raman spectra alone; 2B2 + 4E, seen in both Raman and infrared spectra; and 2A2, seen in neither.", "The lines are at their harmonic, transverse frequencies. Stability away from Γ wasn't calculated. Intensities are areas, averaged over directions and for a mole of the formula as it's written. A relative one has the largest as 100, and is null where symmetry forbids the line. Brackets give the direction of the field that is absorbed. Only the main shares of the kinetic energy are given. A line with no motion named may still stretch bonds.", "The remaining notes are on the crystal's structure and ground state.", "The measured crystal that matches it was made under high pressure, and may be only metastable at normal pressure.", "A real form can lie above another if it is made at high pressure or temperature. DFT can also misrank two forms, as r²SCAN puts rutile above anatase, and hcp Co above bcc.", "The gap in r²SCAN is typically 20 to 30% too narrow, by our tests."], "caution": "The crystal's structure or ground state is in some doubt; see the notes after the results.", "values": {"infrared_active_lines": 6, "strongest_line_cm-1": 496, "its_intensity_km_per_mol": 863, "total_intensity_km_per_mol": 1544, "highest_polar_longitudinal_frequency_cm-1": 583, "lines": [{"frequency_cm-1": 124, "symmetry": "E (⊥ c)", "relative_intensity": 1, "raman_active": true, "kinetic_energy": "S 96%"}, {"frequency_cm-1": 177, "symmetry": "A2", "relative_intensity": null, "raman_active": false, "kinetic_energy": "S 100%"}, {"frequency_cm-1": 210, "symmetry": "B2 (∥ c)", "relative_intensity": 9, "raman_active": true, "kinetic_energy": "S 72%, Si 28%"}, {"frequency_cm-1": 245, "symmetry": "E (⊥ c)", "relative_intensity": 3, "raman_active": true, "kinetic_energy": "S 57%, Si 43%"}, {"frequency_cm-1": 286, "symmetry": "B1", "relative_intensity": null, "raman_active": true, "kinetic_energy": "S 67%, Si 33%"}, {"frequency_cm-1": 315, "symmetry": "A1", "relative_intensity": null, "raman_active": true, "kinetic_energy": "S 100%"}, {"frequency_cm-1": 416, "symmetry": "A2", "relative_intensity": null, "raman_active": false, "kinetic_energy": "S 100%"}, {"frequency_cm-1": 461, "symmetry": "B2 (∥ c)", "relative_intensity": 49, "raman_active": true, "kinetic_energy": "S 58%, Si 42%", "motion": "stretches Si–S"}, {"frequency_cm-1": 486, "symmetry": "B1", "relative_intensity": null, "raman_active": true, "kinetic_energy": "Si 67%, S 33%", "motion": "stretches Si–S"}, {"frequency_cm-1": 496, "symmetry": "E (⊥ c)", "relative_intensity": 100, "raman_active": true, "kinetic_energy": "Si 54%, S 46%", "motion": "stretches Si–S"}, {"frequency_cm-1": 546, "symmetry": "E (⊥ c)", "relative_intensity": 17, "raman_active": true, "kinetic_energy": "Si 68%, S 32%", "motion": "stretches Si–S"}]}, "structure": {"cell": {"a": 5.553, "c": 8.698}, "sites": [["Si", "4a", 0, 0, 0], ["S", "8d", 0.2177, 0.25, 0.125]], "relaxed_in": "r²SCAN", "starting_structure": "a measured one from the Crystallography Open Database"}, "ground_state": {"method": "r²SCAN", "program": "dft", "energy_above_hull_meV_per_atom": 22, "magnetic_order": "none"}, "notes_on_the_results": {"notes": ["The Born charges, as means over directions and each element's atoms, are 3.02 for Si and −1.51 for S.", "The remaining notes are on the crystal's structure and ground state.", "The crystal lies 22 meV per atom above another structure of this formula, one built by analogy with a form of GeS₂, in space group P2_1/c, whose strongest bonds, judged by their lengths, form layers."]}, "run_times": {"this_property": ["r²SCAN DFPT Γ-point phonons, permittivity and Born charges with their ground state (6 atoms, 75 k-points, 144-point k-mesh for the field's response in a reduced basis): 2.2 min on 4 vCPUs (AMD EPYC)."]}}